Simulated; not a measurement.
{"material": "amorphous Y₀.₈Al₀.₂O₁.₅ on Ge", "family": "amorphous insulators on silicon, germanium and other cubic channels", "design": {"channel": "Ge", "host": "Y", "guest": "Al", "share": 0.2, "nitrogen": 0}, "what": "one periodic stack of amorphous Y₀.₈Al₀.₂O₁.₅ and Ge(001), with two interfaces", "formula": "Al10Y40Ge88O91", "method": "A stack is periodic, with two abrupt interfaces on Ge(001), and has no native oxide, interlayer, hydrogen or fixed charge. The insulator has just enough extra anions to take the electrons of the faces' cut bonds. The insulator was melted and quenched between the faces by the learned potential PET-MAD, with every mass set to 25 u, under restraints that keep the channel whole, its back bonds free of anions, the anions apart and the film unpolarised. Then r²SCAN relaxed it for up to about eight steps at one k-point, with the channel's inner planes held, and lined up the two sides by the potentials at their atoms. The insulator's edges are medians over 6 cells of the glass alone, which PET-MAD quenched and r²SCAN relaxed. They are from PBE0 with 1/ε∞ of exact exchange, in one snapshot of PET-MAD's zero-point and 300 K vibrations. The channel's edges are HSE06's at r²SCAN's lattice, with the valence edge raised as spin–orbit coupling raises r²SCAN's. The code is our DFT code, but for the channel's lattice and spin–orbit shift and the glass's ε∞, which are VASP's.", "check_against_measurements": {"summary": "This method failed its check, against internal photoemission from one group on 12 channels and photoemission from seven groups on silicon. Between channels, a change in the insulator's conduction edge over the channel's valence edge was 0.68 eV off (root mean square), where 0.5 was allowed and predicting no change gives 0.70. A change of insulator was 0.69 eV off for electrons, against 0.64, and 0.87 for holes, against 0.92. Without silica, both were about twice as far off as predicting no change. Against internal photoemission, the conduction edges of insulators other than silica lay 0.5 eV too low on silicon, on average, and 0.5 eV too high on germanium. Barriers for holes were 0.7 eV too high on average, and Al₂O₃'s and HfO₂'s on silicon 0.9 to 2.3 eV too high. Nine of the alloy channels weren't compared, SiGe among them. The channel's gap, which the barrier for electrons subtracts, is unchecked, as are the density, the permittivity and the bonds.", "properties": {}}, "caveats": ["The potential feels no long-range field, and it sets where the ions near the interface end up, and so the interface's dipole. Melting eight pairs again in r²SCAN moved their mean barriers by up to 0.7 eV, and the standard errors leave that out.", "A stack has a gap if r²SCAN gives it over 0.3 eV at its one k-point. The others are averaged in, and the mean is unsound if they are the majority.", "By our own rule, a cell is partly crystallised if its cations' strongest Bragg peak is over half a perfect crystal's. Glassy ones have 0.15 to 0.4 of it, and some lie between.", "The hybrid's gaps of these glasses can miss those of real films by about 2 eV either way. Silica's is 9.9 eV against a measured 8.9 (Afanas'ev and Stesmans, 2000)."], "this_stack": {"electron_barrier_ev": 2.809, "hole_barrier_ev": 2.668, "r2scan_gap_at_one_k_point_ev": 0.807}, "mean_of_all_stacks": {"electron_barrier_ev": 2.698, "hole_barrier_ev": 2.779, "percent_with_a_gap": 90.0}, "partly_crystallised": false, "strongest_bragg_peak_of_the_cations": 0.266, "mean_atom_of_the_channel_faces": {"bonds_to_insulator_anions": 2.0, "bonds_to_insulator_cations": 0.0, "bonds_along_the_face": 0.0, "share_with_under_four_bonds": 0.0}, "largest_force_left_ev_angstrom": 0.103, "quench_ps": 13.8, "structure_from_learned_potential": {"lattice_angstrom": [[11.361, 0.0, 0.0], [0.0, 11.361, 0.0], [0.0, 0.0, 32.759]], "sites_fractional": [["Ge", 0.0029, 0.0023, 0.424], ["Ge", 0.2943, 0.2967, 0.4303], ["Ge", 0.9865, 0.4787, 0.431], ["Ge", 0.2505, 0.772, 0.4312], ["Ge", 0.4542, 0.9953, 0.4476], ["Ge", 0.7664, 0.2682, 0.4344], ["Ge", 0.5063, 0.5071, 0.4362], ["Ge", 0.7884, 0.7863, 0.4442], ["Ge", 0.1327, 0.3813, 0.3883], ["Ge", 0.3806, 0.1308, 0.3924], ["Ge", 0.1326, 0.8834, 0.3831], ["Ge", 0.3753, 0.6294, 0.3931], ["Ge", 0.6305, 0.3846, 0.3915], ["Ge", 0.8727, 0.1349, 0.3883], ["Ge", 0.6232, 0.8882, 0.4032], ["Ge", 0.8741, 0.6345, 0.3946], ["Ge", 0.0053, 0.2528, 0.3464], ["Ge", 0.259, 0.0106, 0.3452], ["Ge", 0.0012, 0.7491, 0.3472], ["Ge", 0.2554, 0.5078, 0.3466], ["Ge", 0.5076, 0.2536, 0.3484], ["Ge", 0.745, 0.9999, 0.3501], ["Ge", 0.5062, 0.7573, 0.352], ["Ge", 0.7551, 0.5072, 0.3482], ["Ge", 0.125, 0.125, 0.3035], ["Ge", 0.375, 0.375, 0.3035], ["Ge", 0.125, 0.625, 0.3035], ["Ge", 0.375, 0.875, 0.3035], ["Ge", 0.625, 0.125, 0.3035], ["Ge", 0.875, 0.375, 0.3035], ["Ge", 0.625, 0.625, 0.3035], ["Ge", 0.875, 0.875, 0.3035], ["Ge", 0.0, 0.0, 0.2601], ["Ge", 0.25, 0.25, 0.2601], ["Ge", 0.0, 0.5, 0.2601], ["Ge", 0.25, 0.75, 0.2601], ["Ge", 0.5, 0.0, 0.2601], ["Ge", 0.75, 0.25, 0.2601], ["Ge", 0.5, 0.5, 0.2601], ["Ge", 0.75, 0.75, 0.2601], ["Ge", 0.125, 0.375, 0.2168], ["Ge", 0.375, 0.125, 0.2168], ["Ge", 0.125, 0.875, 0.2168], ["Ge", 0.375, 0.625, 0.2168], ["Ge", 0.625, 0.375, 0.2168], ["Ge", 0.875, 0.125, 0.2168], ["Ge", 0.625, 0.875, 0.2168], ["Ge", 0.875, 0.625, 0.2168], ["Ge", 0.0, 0.25, 0.1734], ["Ge", 0.25, 0.0, 0.1734], ["Ge", 0.0, 0.75, 0.1734], ["Ge", 0.25, 0.5, 0.1734], ["Ge", 0.5, 0.25, 0.1734], ["Ge", 0.75, 0.0, 0.1734], ["Ge", 0.5, 0.75, 0.1734], ["Ge", 0.75, 0.5, 0.1734], ["Ge", 0.125, 0.125, 0.1301], ["Ge", 0.375, 0.375, 0.1301], ["Ge", 0.125, 0.625, 0.1301], ["Ge", 0.375, 0.875, 0.1301], ["Ge", 0.625, 0.125, 0.1301], ["Ge", 0.875, 0.375, 0.1301], ["Ge", 0.625, 0.625, 0.1301], ["Ge", 0.875, 0.875, 0.1301], ["Ge", 0.0021, 0.9998, 0.0834], ["Ge", 0.2447, 0.2571, 0.0866], ["Ge", 0.999, 0.4973, 0.0851], ["Ge", 0.249, 0.7542, 0.084], ["Ge", 0.4996, 0.9978, 0.088], ["Ge", 0.7543, 0.254, 0.0847], ["Ge", 0.4974, 0.5015, 0.0855], ["Ge", 0.7548, 0.7493, 0.0879], ["Ge", 0.1207, 0.374, 0.0387], ["Ge", 0.377, 0.132, 0.0486], ["Ge", 0.1288, 0.8789, 0.0368], ["Ge", 0.3779, 0.6306, 0.0407], ["Ge", 0.6295, 0.3845, 0.0426], ["Ge", 0.8914, 0.1401, 0.0394], ["Ge", 0.6318, 0.8756, 0.0467], ["Ge", 0.878, 0.6292, 0.0434], ["Ge", 0.0339, 0.2312, 0.9869], ["Ge", 0.2551, 0.0272, 0.9997], ["Ge", 0.0123, 0.7312, 0.995], ["Ge", 0.2285, 0.5252, 0.9992], ["Ge", 0.5131, 0.2402, 0.0054], ["Ge", 0.7387, 0.0252, 0.0069], ["Ge", 0.5302, 0.7377, 0.0], ["Ge", 0.7356, 0.5274, 0.9995], ["O", 0.9537, 0.9987, 0.7139], ["O", 0.5905, 0.5078, 0.8109], ["Al", 0.5496, 0.2433, 0.6693], ["O", 0.7644, 0.6741, 0.885], ["O", 0.5253, 0.1078, 0.8855], ["O", 0.5276, 0.7399, 0.6686], ["O", 0.9091, 0.9677, 0.553], ["O", 0.1864, 0.8089, 0.7357], ["Y", 0.4056, 0.5563, 0.8248], ["O", 0.7799, 0.292, 0.5603], ["O", 0.5719, 0.5762, 0.4769], ["Y", 0.5458, 0.473, 0.7451], ["O", 0.1781, 0.6965, 0.6495], ["Y", 0.4077, 0.8566, 0.5289], ["O", 0.3388, 0.5204, 0.69], ["Al", 0.0268, 0.334, 0.6736], ["Y", 0.7553, 0.427, 0.8213], ["O", 0.568, 0.7606, 0.8297], ["Al", 0.9775, 0.9797, 0.8396], ["O", 0.8316, 0.5263, 0.5352], ["O", 0.9328, 0.7458, 0.9492], ["O", 0.7029, 0.9038, 0.6382], ["O", 0.8145, 0.4719, 0.9594], ["Y", 0.2713, 0.3333, 0.7183], ["O", 0.061, 0.4723, 0.561], ["O", 0.8035, 0.7596, 0.4964], ["Y", 0.2159, 0.0198, 0.9001], ["Y", 0.1897, 0.1129, 0.5164], ["Y", 0.902, 0.5609, 0.9088], ["O", 0.3261, 0.4235, 0.7746], ["Y", 0.5467, 0.7871, 0.7407], ["O", 0.3215, 0.9213, 0.8591], ["Y", 0.7789, 0.3292, 0.6272], ["Y", 0.5156, 0.9198, 0.6474], ["O", 0.0737, 0.0382, 0.4698], ["O", 0.4182, 0.9161, 0.7754], ["O", 0.0941, 0.989, 0.8049], ["Y", 0.8734, 0.5698, 0.7324], ["O", 0.0981, 0.2479, 0.7092], ["Al", 0.3789, 0.3264, 0.515], ["Y", 0.9255, 0.3673, 0.5225], ["O", 0.0682, 0.5425, 0.7495], ["O", 0.4189, 0.0408, 0.4985], ["O", 0.007, 0.2754, 0.6249], ["O", 0.1424, 0.43, 0.6587], ["O", 0.236, 0.4539, 0.8618], ["O", 0.2346, 0.6643, 0.8096], ["O", 0.6911, 0.2226, 0.6928], ["O", 0.3249, 0.4679, 0.5284], ["Y", 0.7341, 0.6975, 0.654], ["O", 0.2711, 0.1682, 0.7566], ["O", 0.3664, 0.859, 0.4554], ["O", 0.1838, 0.9356, 0.5395], ["O", 0.5212, 0.2799, 0.5302], ["O", 0.5861, 0.8178, 0.5357], ["O", 0.3143, 0.6966, 0.552], ["O", 0.8157, 0.5191, 0.6304], ["Y", 0.519, 0.9522, 0.8363], ["O", 0.3357, 0.9989, 0.9545], ["O", 0.4403, 0.6356, 0.7585], ["O", 0.6628, 0.018, 0.7962], ["O", 0.2165, 0.2007, 0.8804], ["Al", 0.2326, 0.5536, 0.6511], ["Y", 0.0419, 0.1321, 0.7583], ["O", 0.053, 0.4892, 0.4786], ["O", 0.0615, 0.7256, 0.5559], ["O", 0.3158, 0.506, 0.6089], ["O", 0.8367, 0.1829, 0.7585], ["Y", 0.0123, 0.8659, 0.5107], ["O", 0.0869, 0.2932, 0.8095], ["O", 0.2715, 0.4753, 0.9507], ["O", 0.0033, 0.2783, 0.9383], ["O", 0.0584, 0.2149, 0.5488], ["Y", 0.7578, 0.7355, 0.8146], ["Y", 0.5461, 0.0018, 0.938], ["Y", 0.0497, 0.8425, 0.6893], ["Y", 0.837, 0.8679, 0.9073], ["O", 0.6862, 0.2443, 0.8313], ["O", 0.4967, 0.8095, 0.9543], ["Y", 0.7311, 0.9139, 0.5682], ["Y", 0.7735, 0.0318, 0.6884], ["O", 0.8898, 0.3718, 0.6947], ["Y", 0.2437, 0.628, 0.7421], ["O", 0.8732, 0.5773, 0.801], ["O", 0.5319, 0.5792, 0.5798], ["O", 0.1563, 0.7366, 0.472], ["O", 0.739, 0.4111, 0.7555], ["Al", 0.7647, 0.1294, 0.8047], ["O", 0.0541, 0.6216, 0.876], ["O", 0.6293, 0.63, 0.9768], ["O", 0.4491, 0.3421, 0.8592], ["O", 0.7553, 0.9713, 0.9574], ["O", 0.7733, 0.7261, 0.5867], ["O", 0.9132, 0.8876, 0.446], ["O", 0.612, 0.1183, 0.9917], ["Y", 0.4552, 0.0916, 0.7494], ["O", 0.7251, 0.7239, 0.749], ["O", 0.4901, 0.1233, 0.6428], ["O", 0.4633, 0.2854, 0.7119], ["Y", 0.3345, 0.3317, 0.9113], ["Y", 0.163, 0.3433, 0.5897], ["O", 0.2643, 0.2588, 0.4811], ["Y", 0.1947, 0.8266, 0.5955], ["O", 0.8836, 0.3667, 0.4509], ["Al", 0.5401, 0.2201, 0.849], ["O", 0.3059, 0.2354, 0.5581], ["O", 0.409, 0.6251, 0.8869], ["Y", 0.0111, 0.2452, 0.8703], ["O", 0.8994, 0.1144, 0.8328], ["Al", 0.3867, 0.564, 0.5649], ["Y", 0.2246, 0.6081, 0.9017], ["O", 0.4549, 0.1553, 0.8101], ["Y", 0.6704, 0.6372, 0.5325], ["O", 0.6367, 0.5437, 0.6928], ["Al", 0.7893, 0.2955, 0.726], ["O", 0.8764, 0.866, 0.841], ["O", 0.3943, 0.9378, 0.5906], ["O", 0.0829, 0.9415, 0.6312], ["O", 0.6372, 0.086, 0.5563], ["O", 0.6382, 0.8938, 0.8929], ["Y", 0.9232, 0.6045, 0.5849], ["O", 0.903, 0.7151, 0.6858], ["O", 0.4128, 0.3859, 0.4543], ["Y", 0.9794, 0.087, 0.6006], ["O", 0.7301, 0.2116, 0.4818], ["Y", 0.5745, 0.7113, 0.8979], ["Y", 0.5038, 0.5321, 0.6457], ["Y", 0.2433, 0.8625, 0.7989], ["Al", 0.668, 0.2217, 0.5314], ["O", 0.5798, 0.3535, 0.6338], ["O", 0.0243, 0.9913, 0.8911], ["Y", 0.1636, 0.5941, 0.5188], ["O", 0.1458, 0.1204, 0.9754], ["O", 0.8256, 0.1222, 0.6347], ["O", 0.9156, 0.412, 0.8633], ["O", 0.4474, 0.2701, 0.9594], ["Y", 0.4607, 0.128, 0.5763], ["Y", 0.0681, 0.5135, 0.8184], ["O", 0.5699, 0.9735, 0.709], ["O", 0.1294, 0.6345, 0.9753], ["Y", 0.2837, 0.2707, 0.8163]]}, "structure_after_r2scan": {"lattice_angstrom": [[11.361, 0.0, 0.0], [0.0, 11.361, 0.0], [0.0, 0.0, 32.759]], "sites_fractional": [["Ge", 0.9944, 0.9952, 0.4248], ["Ge", 0.2862, 0.2868, 0.4306], ["Ge", 0.9782, 0.4707, 0.4303], ["Ge", 0.2418, 0.7638, 0.4312], ["Ge", 0.4439, 0.9809, 0.4448], ["Ge", 0.7558, 0.262, 0.4333], ["Ge", 0.4951, 0.5005, 0.4353], ["Ge", 0.7818, 0.7758, 0.4411], ["Ge", 0.1273, 0.3762, 0.3886], ["Ge", 0.3746, 0.1245, 0.3919], ["Ge", 0.1272, 0.8805, 0.3839], ["Ge", 0.3673, 0.6246, 0.3926], ["Ge", 0.6234, 0.3822, 0.3911], ["Ge", 0.867, 0.1295, 0.3887], ["Ge", 0.6173, 0.88, 0.4022], ["Ge", 0.8708, 0.6282, 0.3934], ["Ge", 0.001, 0.2479, 0.3464], ["Ge", 0.2541, 0.006, 0.3447], ["Ge", 0.9985, 0.7461, 0.3466], ["Ge", 0.2508, 0.5023, 0.346], ["Ge", 0.5032, 0.2495, 0.3478], ["Ge", 0.7413, 0.995, 0.3493], ["Ge", 0.5007, 0.7522, 0.351], ["Ge", 0.7513, 0.5024, 0.3473], ["Ge", 0.125, 0.125, 0.3035], ["Ge", 0.375, 0.375, 0.3035], ["Ge", 0.125, 0.625, 0.3035], ["Ge", 0.375, 0.875, 0.3035], ["Ge", 0.625, 0.125, 0.3035], ["Ge", 0.875, 0.375, 0.3035], ["Ge", 0.625, 0.625, 0.3035], ["Ge", 0.875, 0.875, 0.3035], ["Ge", 0.0, 0.0, 0.2601], ["Ge", 0.25, 0.25, 0.2601], ["Ge", 0.0, 0.5, 0.2601], ["Ge", 0.25, 0.75, 0.2601], ["Ge", 0.5, 0.0, 0.2601], ["Ge", 0.75, 0.25, 0.2601], ["Ge", 0.5, 0.5, 0.2601], ["Ge", 0.75, 0.75, 0.2601], ["Ge", 0.125, 0.375, 0.2168], ["Ge", 0.375, 0.125, 0.2168], ["Ge", 0.125, 0.875, 0.2168], ["Ge", 0.375, 0.625, 0.2168], ["Ge", 0.625, 0.375, 0.2168], ["Ge", 0.875, 0.125, 0.2168], ["Ge", 0.625, 0.875, 0.2168], ["Ge", 0.875, 0.625, 0.2168], ["Ge", 0.0, 0.25, 0.1734], ["Ge", 0.25, 0.0, 0.1734], ["Ge", 0.0, 0.75, 0.1734], ["Ge", 0.25, 0.5, 0.1734], ["Ge", 0.5, 0.25, 0.1734], ["Ge", 0.75, 0.0, 0.1734], ["Ge", 0.5, 0.75, 0.1734], ["Ge", 0.75, 0.5, 0.1734], ["Ge", 0.125, 0.125, 0.1301], ["Ge", 0.375, 0.375, 0.1301], ["Ge", 0.125, 0.625, 0.1301], ["Ge", 0.375, 0.875, 0.1301], ["Ge", 0.625, 0.125, 0.1301], ["Ge", 0.875, 0.375, 0.1301], ["Ge", 0.625, 0.625, 0.1301], ["Ge", 0.875, 0.875, 0.1301], ["Ge", 0.0005, 0.9997, 0.0836], ["Ge", 0.2453, 0.2557, 0.0871], ["Ge", 0.9993, 0.4963, 0.0858], ["Ge", 0.2485, 0.7526, 0.0842], ["Ge", 0.4995, 0.997, 0.0882], ["Ge", 0.7535, 0.2523, 0.0849], ["Ge", 0.4967, 0.5, 0.086], ["Ge", 0.7533, 0.7501, 0.0879], ["Ge", 0.1206, 0.3722, 0.0391], ["Ge", 0.3751, 0.1288, 0.0486], ["Ge", 0.1241, 0.875, 0.037], ["Ge", 0.375, 0.6263, 0.0406], ["Ge", 0.6243, 0.3782, 0.0429], ["Ge", 0.8862, 0.1359, 0.0385], ["Ge", 0.627, 0.8726, 0.0457], ["Ge", 0.8741, 0.6244, 0.0444], ["Ge", 0.0323, 0.2298, 0.9879], ["Ge", 0.2499, 0.0235, 0.0014], ["Ge", 0.0067, 0.7244, 0.9956], ["Ge", 0.2259, 0.5218, 0.9985], ["Ge", 0.5076, 0.2355, 0.0043], ["Ge", 0.7316, 0.022, 0.0057], ["Ge", 0.5271, 0.7296, 0.9999], ["Ge", 0.7331, 0.5198, 0.0014], ["O", 0.9369, 0.9762, 0.7145], ["O", 0.5809, 0.4924, 0.8131], ["Al", 0.5376, 0.2235, 0.6734], ["O", 0.7545, 0.6584, 0.8853], ["O", 0.5105, 0.0954, 0.8864], ["O", 0.5101, 0.7006, 0.6551], ["O", 0.8924, 0.9514, 0.5533], ["O", 0.1701, 0.7891, 0.7371], ["Y", 0.3907, 0.5235, 0.825], ["O", 0.7691, 0.2757, 0.559], ["O", 0.5589, 0.5669, 0.4768], ["Y", 0.54, 0.4609, 0.7441], ["O", 0.1585, 0.677, 0.6493], ["Y", 0.4055, 0.8564, 0.5317], ["O", 0.3212, 0.5005, 0.6898], ["Al", 0.0125, 0.3155, 0.6731], ["Y", 0.7442, 0.4076, 0.8214], ["O", 0.5704, 0.7562, 0.8251], ["Al", 0.966, 0.9671, 0.8409], ["O", 0.8196, 0.5142, 0.5344], ["O", 0.9268, 0.7375, 0.9498], ["O", 0.6809, 0.8796, 0.6421], ["O", 0.8095, 0.4608, 0.9614], ["Y", 0.2582, 0.3161, 0.7184], ["O", 0.0473, 0.4577, 0.5603], ["O", 0.7932, 0.7388, 0.4922], ["Y", 0.2054, 0.0047, 0.9023], ["Y", 0.1843, 0.0991, 0.5172], ["Y", 0.893, 0.5416, 0.9089], ["O", 0.3006, 0.4038, 0.7758], ["Y", 0.5404, 0.7732, 0.7554], ["O", 0.3055, 0.9008, 0.8615], ["Y", 0.767, 0.3053, 0.6252], ["Y", 0.4929, 0.8889, 0.6511], ["O", 0.0636, 0.026, 0.4713], ["O", 0.3993, 0.9016, 0.7793], ["O", 0.0803, 0.975, 0.8054], ["Y", 0.8655, 0.5481, 0.7321], ["O", 0.085, 0.2284, 0.7081], ["Al", 0.3668, 0.3138, 0.517], ["Y", 0.9115, 0.3558, 0.5215], ["O", 0.0589, 0.5212, 0.7487], ["O", 0.4106, 0.0293, 0.4947], ["O", 0.9833, 0.2573, 0.6248], ["O", 0.1282, 0.4092, 0.6564], ["O", 0.2221, 0.438, 0.8636], ["O", 0.2205, 0.6431, 0.8109], ["O", 0.6828, 0.2011, 0.6927], ["O", 0.3112, 0.4575, 0.5271], ["Y", 0.7141, 0.6728, 0.6527], ["O", 0.2593, 0.1484, 0.7556], ["O", 0.3629, 0.8431, 0.4547], ["O", 0.1641, 0.9259, 0.5424], ["O", 0.5097, 0.2711, 0.5307], ["O", 0.5813, 0.8099, 0.538], ["O", 0.3064, 0.6902, 0.5517], ["O", 0.7971, 0.4939, 0.6272], ["Y", 0.5044, 0.9433, 0.838], ["O", 0.3289, 0.9883, 0.9564], ["O", 0.4286, 0.617, 0.7598], ["O", 0.6474, 0.0033, 0.7955], ["O", 0.2044, 0.1831, 0.8805], ["Al", 0.2173, 0.5356, 0.6506], ["Y", 0.027, 0.112, 0.7571], ["O", 0.042, 0.4797, 0.4782], ["O", 0.048, 0.7111, 0.5554], ["O", 0.3006, 0.4955, 0.6075], ["O", 0.8263, 0.1681, 0.7599], ["Y", 0.997, 0.8542, 0.5109], ["O", 0.0718, 0.2734, 0.8107], ["O", 0.2659, 0.4722, 0.9497], ["O", 0.0059, 0.2783, 0.9391], ["O", 0.0495, 0.1982, 0.5491], ["Y", 0.7618, 0.7124, 0.8156], ["Y", 0.5368, 0.9885, 0.9387], ["Y", 0.0341, 0.8194, 0.6895], ["Y", 0.825, 0.8531, 0.9081], ["O", 0.6698, 0.2282, 0.8308], ["O", 0.4899, 0.7938, 0.9532], ["Y", 0.7166, 0.9077, 0.5743], ["Y", 0.7576, 0.0061, 0.688], ["O", 0.8775, 0.3548, 0.695], ["Y", 0.2327, 0.6091, 0.743], ["O", 0.8686, 0.5535, 0.8014], ["O", 0.5209, 0.5539, 0.5767], ["O", 0.1476, 0.7269, 0.4718], ["O", 0.7267, 0.3936, 0.7553], ["Al", 0.7503, 0.1131, 0.805], ["O", 0.0419, 0.6047, 0.8758], ["O", 0.6289, 0.6231, 0.9786], ["O", 0.4296, 0.3256, 0.8579], ["O", 0.7463, 0.9639, 0.9566], ["O", 0.7639, 0.7137, 0.5873], ["O", 0.9025, 0.8805, 0.4455], ["O", 0.6058, 0.1142, 0.9895], ["Y", 0.4417, 0.0695, 0.749], ["O", 0.7143, 0.69, 0.7513], ["O", 0.468, 0.0972, 0.6549], ["O", 0.4576, 0.279, 0.7154], ["Y", 0.3163, 0.3193, 0.9115], ["Y", 0.1453, 0.3272, 0.5896], ["O", 0.2578, 0.2468, 0.4817], ["Y", 0.1782, 0.8075, 0.595], ["O", 0.8743, 0.359, 0.4496], ["Al", 0.524, 0.2057, 0.8488], ["O", 0.2972, 0.2245, 0.5604], ["O", 0.4001, 0.6133, 0.8834], ["Y", 0.9984, 0.227, 0.8717], ["O", 0.8813, 0.0972, 0.8348], ["Al", 0.3742, 0.554, 0.5634], ["Y", 0.2149, 0.601, 0.8993], ["O", 0.4407, 0.1349, 0.8106], ["Y", 0.6602, 0.6282, 0.5322], ["O", 0.622, 0.5128, 0.6889], ["Al", 0.778, 0.2774, 0.7262], ["O", 0.8709, 0.8487, 0.8425], ["O", 0.3908, 0.9385, 0.5921], ["O", 0.0677, 0.9205, 0.632], ["O", 0.6196, 0.0788, 0.5587], ["O", 0.6254, 0.8804, 0.8927], ["Y", 0.9095, 0.5884, 0.5852], ["O", 0.8874, 0.6919, 0.6853], ["O", 0.4032, 0.3776, 0.4521], ["Y", 0.9703, 0.0664, 0.5998], ["O", 0.7174, 0.2053, 0.4807], ["Y", 0.5641, 0.6977, 0.8953], ["Y", 0.4869, 0.5065, 0.6422], ["Y", 0.2257, 0.8433, 0.8007], ["Al", 0.6534, 0.2091, 0.5305], ["O", 0.5548, 0.3083, 0.6291], ["O", 0.0142, 0.9833, 0.8921], ["Y", 0.1517, 0.5828, 0.5184], ["O", 0.1441, 0.119, 0.9764], ["O", 0.8083, 0.0859, 0.6313], ["O", 0.9009, 0.3925, 0.8649], ["O", 0.438, 0.2668, 0.9591], ["Y", 0.4585, 0.1378, 0.5873], ["Y", 0.0593, 0.4917, 0.8182], ["O", 0.554, 0.9348, 0.7133], ["O", 0.1246, 0.6301, 0.976], ["Y", 0.267, 0.2452, 0.8159]]}, "definitions": "The barrier for holes is the channel's valence edge less the insulator's, and that for electrons is the insulator's conduction edge less the channel's. By our own rule, the glass's valence edge passes over one filled level for every 20 anions, which in oxides usually puts it 0.2 to 0.7 eV under the highest, and with nitrogen can put it further. Its conduction edge passes over up to as many empty levels that are spread over fewer than ten atoms.", "run_times": ["r²SCAN and HSE06 on the channel's crystal in our DFT code (8 atoms): 44 s on 16 vCPUs (Intel Xeon).", "melt, quench and vibrations of the glass with PET-MAD, 6 runs (100 atoms): 1,628 to 1,835 s each on 4 vCPUs (AMD EPYC, Intel Xeon).", "r²SCAN relaxation of the glass in our DFT code, 6 runs (100 atoms): 88 to 340 s each on 16 vCPUs (AMD EPYC, Intel Xeon).", "levels of the glass in our DFT code, once with HSE06 and twice with dielectric-dependent PBE0, 6 runs (100 atoms): 212 to 380 s each on 16 vCPUs (AMD EPYC, Intel Xeon).", "melt and quench of the insulator on the channel with PET-MAD, 10 runs (229 atoms): 599 to 1,861 s each on 16 vCPUs (AMD EPYC, Intel Xeon).", "r²SCAN relaxation of the stack in our DFT code, 10 runs (229 atoms): 166 to 407 s each on 16 vCPUs (AMD EPYC, Intel Xeon)."]}